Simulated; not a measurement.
{"formula": "SrAs", "space_group": "P-6m2", "property": "Raman spectrum", "method": {"name": "harmonic modes at Γ, from force constants by displacements in r²SCAN+rVV10, and Born charges and Raman tensors by perturbation theory in r²SCAN, with Placzek's formula for a powder's areas at 532 nm and 300 K, off resonance", "program": "The DFT code, with our own scripts for the modes, their symmetries and their areas", "known_error": "In our tests on 40 insulators, half of 110 measured Raman lines were met within 1.4%, and nine in ten within 7%."}, "notes": ["Strongest means of largest area. Widths aren't calculated, and a narrow line may stand taller.", "Only a few kinds of bond are examined in naming a mode's motion, so it may also stretch others.", "Stability away from Γ wasn't calculated."], "caution": "Some of these results are doubtful; see the notes after them.", "values": {"lines_allowed_by_symmetry": 4, "strongest_line_cm-1": null, "strongest_line_percent_of_area": null, "strongest_line_efficiency_1e-9_per_cm_per_sr": null, "total_efficiency_1e-9_per_cm_per_sr": null, "lines": [{"frequency_cm-1": 116, "symmetry": "E′", "area_percent_of_strongest": null, "kinetic_energy_and_motion": "Sr 90%"}, {"frequency_cm-1": 120, "symmetry": "E″", "area_percent_of_strongest": null, "kinetic_energy_and_motion": "As 100%; turns As₂ groups"}, {"frequency_cm-1": 174, "symmetry": "A1′", "area_percent_of_strongest": null, "kinetic_energy_and_motion": "As 100%; stretches As–As"}, {"frequency_cm-1": 178, "symmetry": "E′", "area_percent_of_strongest": null, "kinetic_energy_and_motion": "Sr 56%, As 44%"}], "optical_modes_by_where_symmetry_allows_them": {"Raman": "A1′ + E″", "infrared": "2A2″", "Raman and infrared": "2E′"}, "mean_electronic_permittivity": 8.16}, "structure": {"cell": {"a": 4.836, "c": 6.056}, "sites": [["Sr", "1a", 0, 0, 0], ["Sr", "1d", "1/3", "2/3", 0.5], ["As", "2i", "2/3", "1/3", 0.2167]], "relaxed_in": "r²SCAN+rVV10", "starting_structure": "a calculated one from the Alexandria database"}, "ground_state": {"method": "r²SCAN+rVV10", "program": "dft", "energy_above_hull_meV_per_atom": 31, "magnetic_order": "none"}, "notes_on_the_results": {"notes": ["In r²SCAN+rVV10 the crystal has almost no gap, so any laser would be in resonance. So the lines' areas are unsettled, and nothing that rests on them counts as a value.", "By the unsettled areas, the line of largest area, at 174 cm⁻¹ and of symmetry A1′, has an efficiency of 172765 × 10⁻⁹ per cm and steradian, and 100% of the area of all the transverse lines. Together, they have 172856 × 10⁻⁹ per cm and steradian.", "In the vibration at 174 cm⁻¹, with the largest move of an atom taken as 0.1 Å, the first-order changes of length include +0.20 Å for As–As (2.63 Å long) and −0.05 to +0.04 Å for Sr–As (3.09 to 3.28 Å long).", "For the three strongest lines by the unsettled areas, the sites with at least 15% of the kinetic energy are: As (100%) in the A1′ line at 174 cm⁻¹; As (100%) in the E″ line at 120 cm⁻¹; Sr1 (55%) and As (44%) in the E′ line at 178 cm⁻¹. An element's sites are numbered in the structure's order.", "With a least direct gap of only 1.02 eV in r²SCAN+rVV10, the Raman strengths are rough, and in our test a gap of 1.2 eV gave ZnO the wrong strongest line. They grow fast as a gap narrows, so any error in the gap shows in them, and a laser of 2.33 eV that is near the real gap, or above it, gives other strengths, by resonance.", "Polar modes are given at their transverse frequencies, with only the Raman area that is scattered within about 15 cm⁻¹ of those. Their longitudinal and oblique waves scatter at other frequencies, up to 209 cm⁻¹, and are left out of the lines, the total and the shares.", "The remaining notes are on the crystal's structure and ground state.", "The crystal lies 31 meV per atom above another structure of this formula, one from the Materials Project in space group P-62m.", "In r²SCAN+rVV10, a gap as narrow as this crystal's is often half the real one, or less."]}, "run_times": {"this_property": ["r²SCAN+rVV10 finite-difference Γ-point phonons with their ground state (4 atoms, 245 k-points): 17 s on 16 vCPUs (Intel Xeon).", "r²SCAN DFPT permittivity and Born charges with their ground state (4 atoms, 245 k-points, 2,156-point k-mesh for the density and further k-points of its own for the field's response): 4.0 min on 4 vCPUs (Intel Xeon).", "r²SCAN DFPT Raman tensors and χ⁽²⁾ with their ground state (4 atoms, 100 k-points, 3,328-point k-mesh for the density and further k-points of its own for the field's response): 4.1 min on 16 vCPUs (AMD EPYC).", "Together these used 86 vCPU-minutes."]}}